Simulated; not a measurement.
{"formula": "Ag2SeBr5", "space_group": "Cmcm", "property": "band gap", "method": {"name": "HSE06, without phonons or spin–orbit coupling", "program": "dft", "known_error": "In our tests HSE06 closed several narrow gaps, of up to 0.3 eV, and an optical one of 0.75 eV. A zero can also be false where the real crystal has a lower symmetry."}, "notes": ["The calculation keeps the crystal's symmetry, so it could miss a gap that needs orbitals or charges to order, or atoms to pair."], "caution": "The crystal's structure or ground state is in some doubt; see the notes after the results.", "structure": {"cell": {"a": 5.789, "b": 12.212, "c": 12.787}, "sites": [["Ag", "8f", 0, 0.1859, 0.0614], ["Se", "4c", 0, 0.7946, 0.25], ["Br", "4c", 0, 0.2882, 0.25], ["Br", "8f", 0, 0.0564, 0.6169], ["Br", "8f", 0, 0.3538, 0.5928]], "relaxed_in": "r²SCAN+rVV10", "starting_structure": "a calculated one from the Alexandria database"}, "values": {"band_gap_eV": 0.0}, "ground_state": {"method": "r²SCAN+rVV10", "program": "dft", "energy_above_hull_meV_per_atom": 67, "band_gap_eV": 0.0, "magnetic_order": "none"}, "notes_on_the_results": {"notes": ["The remaining notes are on the crystal's structure and ground state.", "The crystal's relaxation moved far from the starting structure.", "In our runs, under 1% of the halogen-rich crystals that began from a measured structure were metals without moments. So the real crystal may distort, split its valences or take moments, and have a gap, though HSE06 seldom opened one in such a metal's own structure."]}, "run_times": {"this_property": ["HSE06 single point with band energies (16 atoms, 75 k-points, bands at 12 k-points): 31 s on 32 vCPUs (Intel Xeon).", "HSE06 single point (16 atoms, 75 k-points): 24 s on 32 vCPUs (Intel Xeon).", "Together these used 29 vCPU-minutes."]}}